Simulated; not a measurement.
{"formula": "Cs2NiCrSe4", "space_group": "C2/c", "property": "a calculation that gave no result", "of": {"calculation": "the spins' linear response", "settings": {"transition": "Néel", "functional": "r2SCAN"}}, "method": {"name": "the spins' linear response, for the crystal as relaxed in r²SCAN+rVV10", "program": "dft"}, "notes": ["The remaining notes are on the crystal's structure and ground state.", "r²SCAN's large moments can open a gap in a chalcogenide or pnictide of Fe, Co or Ni that is really a metal, as FeSe is, though a real gap may also be over twice as wide.", "r²SCAN+rVV10 can choose the wrong magnetic order, or give one to a crystal that really has none."], "structure": {"cell": {"a": 14.713, "b": 5.518, "c": 13.432, "beta": 117.16}, "sites": [["Cs", "8f", 0.1808, 0.2461, 0.0993], ["Ni", "4e", 0, 0.0114, 0.25], ["Cr", "4e", 0, 0.498, 0.25], ["Se", "8f", 0.0576, 0.2556, 0.6535], ["Se", "8f", 0.1329, 0.2576, 0.3724]], "relaxed_in": "r²SCAN+rVV10", "starting_structure": "a calculated one from the Alexandria database"}, "ground_state": {"method": "r²SCAN+rVV10", "program": "dft", "energy_above_hull_meV_per_atom": 61, "magnetic_order": "antiferromagnetic"}, "notes_on_the_results": {"notes": ["The calculation in r²SCAN gave no ordering temperature. The order doesn't hold on the finer mesh, since some of its spins turn over, so there are no values.", "The remaining notes are on the crystal's structure and ground state.", "The crystal's relaxation began in space group Fddd with 16 atoms in the primitive cell, and didn't keep that symmetry."]}, "run_times": {"this_calculation": ["r²SCAN single point (32 atoms, 16 k-points, spin-polarised, light settings): 34 s on 16 vCPUs (Intel Xeon).", "r²SCAN single point with exchange couplings (32 atoms, 40 k-points, spin-polarised): 96 min on 32 vCPUs (Intel Xeon).", "Together these used 51 vCPU-hours."]}}